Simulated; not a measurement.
{"formula": "PbCrO4", "space_group": "P2_1/c", "property": "relaxed structure and ground state", "method": {"name": "rVV10", "program": "VASP 6.6.1", "in_general": "The crystal is relaxed with density functional theory in VASP, a plane-wave PAW code, using rVV10, a nonlocal van der Waals functional, with spin. DFT starts from a learned potential's guess (PET-MAD or PET-OMat) where that lies near the starting structure, and from the starting structure too where the guess goes far. A few collinear magnetic orders are tried wherever a moment survives, and the relaxation keeps the starting symmetry unless such an order lowers it. All this is at 0 K, for perfectly ordered crystals, without zero-point energy, spin–orbit coupling or a Hubbard U. VASP gives the energies, forces and stresses, and our own optimiser moves the atoms and the cell, with the stress corrected for the finite cutoff.", "caveats": ["Spin–orbit coupling, which is left out, may narrow this gap. In our tests on 186 insulators with lead, pooled over methods from PBE and r²SCAN to hybrids and G₀W₀, it took 0.3 eV off the gap in the median, and up to 1.4."]}, "structure": {"cell": {"a": 6.876, "b": 7.489, "c": 8.791, "beta": 127.37}, "sites": [["Pb", "4e", 0.1733, 0.1464, 0.2748], ["Cr", "4e", 0.3215, 0.6646, 0.2019], ["O", "4e", 0.1406, 0.6552, 0.624], ["O", "4e", 0.1969, 0.5079, 0.2536], ["O", "4e", 0.3433, 0.5984, 0.0311], ["O", "4e", 0.3943, 0.2133, 0.1111]], "relaxed_in": "rVV10", "starting_structure": "a measured one from the Crystallography Open Database", "before_relaxation": {"space_group": "P2_1/c", "cell": {"a": 6.799, "b": 7.438, "c": 8.727, "beta": 127.11}, "sites": [["Pb", "4e", 0.1756, 0.1455, 0.2787], ["Cr", "4e", 0.3192, 0.6636, 0.2011], ["O", "4e", 0.1355, 0.6575, 0.6245], ["O", "4e", 0.1964, 0.5042, 0.2538], ["O", "4e", 0.3437, 0.5999, 0.0295], ["O", "4e", 0.396, 0.2141, 0.1141]]}}, "values": {"volume_Å3_per_atom": 14.99, "density_g_per_cm3": 5.97, "formation_energy_eV_per_atom": -1.851, "band_gap_eV": 1.76, "least_direct_gap_eV": 1.83, "magnetic_order": "none"}, "measured": ["Measured at an unlisted temperature: a = 6.799 Å, b = 7.438 Å, c = 8.727 Å and β = 127.11° (Effenberger and Pertlik, Zeitschrift für Kristallographie, 1986; COD 9015975). The relaxed volume is 2.2% larger. In the measured cell, the relaxed fractional coordinates put every atom within 0.05 Å of its measured place."], "notes_on_the_results": {"notes": ["Relaxed PbCrO₄: space group P2_1/c, 24 atoms in the primitive cell, 14.99 Å³ per atom, 5.97 g/cm³", "Neighbours: Pb has 8 O at 2.56 to 2.79 Å [1 more O at 3.16 Å]. Cr has 4 O (1 at 1.66 and 3 at 1.67 Å) [CrO₄ tetrahedron, angles 105 to 112°]. O1 has 1 Cr at 1.67 Å and 2 Pb at 2.56 and 2.79 Å. O2 has 1 Cr at 1.67 Å and 2 Pb at 2.62 and 2.73 Å. O3 has 1 Cr at 1.67 Å and 2 Pb at 2.57 and 2.68 Å. O4 has 1 Cr at 1.66 Å and 2 Pb at 2.59 and 2.70 Å. The shortest Pb–Cr distance is 3.36 Å.", "Formation energy: −1.851 eV per atom, from fcc Pb (space group Fm-3m), antiferromagnetic bcc Cr (space group Im-3m) and O₂ molecules.", "Magnetism: no moments survive from a start with parallel spins.", "Band gap (rVV10): 1.76 eV, indirect, from a point near k = (0.46, 0, −0.27) to the zone-boundary point k = (0.5, 0, 0). At their nearest, the two edges' k-points lie 0.28 Å⁻¹ apart. The least direct gap is 1.83 eV, at a point near k = (0.49, 0.03, −0.15). Spin–orbit coupling, which is left out, may narrow this gap. In our tests on 186 insulators with lead, pooled over methods from PBE and r²SCAN to hybrids and G₀W₀, it took 0.3 eV off the gap in the median, and up to 1.4. Here k is in the reciprocal axes of the conventional cell."]}, "run_times": {"this_calculation": ["The learned potential PET-OMat, first guess at the structure, which DFT may not use (24 atoms): 9 s on 4 vCPUs (AMD EPYC).", "VASP, rVV10 single point (24 atoms, 16 k-points, spin-polarised, light settings): 96 s on 32 vCPUs (AMD EPYC).", "The learned potential PET-OMat, finite-difference Hessian to precondition DFT's relaxation, 2 runs (24 atoms): 9 to 10 s each on 4 vCPUs (Intel Xeon).", "VASP, rVV10 relaxation, 2 runs (24 atoms): 9.4 min (60 k-points, 3 steps) and 12 min (16 k-points, 7 steps) on 32 vCPUs (AMD EPYC).", "VASP, rVV10 single point with band energies (24 atoms, 36 k-points, bands at 163 k-points): 29 min on 32 vCPUs (AMD EPYC).", "Together these used 27 vCPU-hours."]}}